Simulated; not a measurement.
{"fragment": "AlClI3", "formula": "AlClI3", "face": "NiAl(110)", "about": "Part of a network of reactions for the thermal atomic layer deposition of NiAl on itself. The slab was cut from the crystal at rev-vdW-DF2's lattice (a = 2.881 Å), and is 6.2 Å thick, with its lowest 50% of atoms held and Al and Ni outermost. In rev-vdW-DF2 it had the lowest surface energy of 8 endings of 5 low-index faces that aren't polar, each in its smallest cell, at chemical potentials midway between those of the film's equilibria with its two neighbouring solids. In rev-vdW-DF2's tests of this slab with Cl, CO and an adatom, a finer k-mesh than the energies' moved an energy of adsorption by up to 0.02 eV (1.2%), a wider cell (where the site was the same) by 0.01 eV (1.1%), and more held layers by 0.04 eV (2.9%), where the percentages are of those energies' mean size.", "method": "Plane-wave PAW DFT. rev-vdW-DF2 made the structures and vibrations, from starts that learned potentials proposed, and r²SCAN+rVV10, optB88-vdW and RPBE are single points on those structures. optB88-vdW is close kin to rev-vdW-DF2, so their agreement shows little, and RPBE has no dispersion, so it binds large fragments too weakly. A star marks what is adsorbed. Each fragment is alone in its cell on a clean face, where a film that grows is crowded and rough. Energies are electronic, with no zero-point energy unless they say so. The slab is Al32Ni32, with its lowest 32 atoms held, in a cell of 0.94 nm² by 22.5 Å, with a dipole correction. Its k-mesh is 2×2 shifted for structures and 3×3 for energies, which are extrapolated from a Gaussian smearing of 0.2 eV. Each energy had a search for lower electronic states. rev-vdW-DF2's also tested for a magnet, and the other methods have spin only where it found one. Free molecules and solids were relaxed in rev-vdW-DF2 too, in cells and meshes of their own, and each method has one cutoff for them and the slab. Atoms count as bonded within 1.22 times the sum of their covalent radii plus 0.1 Å, and hollows of different stacking aren't told apart. Wavenumbers are with the slab held still, so by the reduced mass the stretch of a bond to one of its atoms is too low, by up to about half where that atom is much the lighter.", "search": "The learned potential PET-MAD relaxed 112 starts, which were made by docking it at random sites. It then tried 96 changes to the lowest. Another learned potential relaxed 144 more starts. DFT relaxed 2 of the proposed structures.", "known_errors": ["Against 9 binding energies of H, O and small molecules on Ru, Rh and Ir, derived from measurements, the mean absolute error was 0.33 eV (29% of the mean size) in rev-vdW-DF2, 0.49 (43%) in r²SCAN+rVV10, 0.33 (29%) in optB88-vdW and 0.29 (25%) in RPBE. In rev-vdW-DF2, all of them were too strong. RPBE's error is mostly that of NH₃ and two alkanes, which it binds too weakly or not at all. In rev-vdW-DF2, 7 differences between them of over 0.2 eV (0.61 on average) were 25% off, and 100% had the right sign. So rev-vdW-DF2 missed our pass mark (0.2 eV and 25%, with differences under 50% off and 85% right in sign). Trends between faces are barely tested. No measured case had a halogen, a precursor or a large ligand, or was on Mo or a compound.", "In all 26 whole reactions that were checked against tabulated enthalpies (of metal halides, carbonyls and RuO₄), all four methods put the way from the gaseous precursor to the film too far uphill, by a mean 1.6 to 1.9 eV a molecule (47% to 57% of the mean size). Their spread doesn't show this error, and how it's shared among the steps is unknown.", "A random 75 early fragments were searched again, about three times as hard and from another seed. In rev-vdW-DF2 that found a state over 0.1 eV lower (3% of a mean formation energy) in 6 of them, by at most 0.8 eV. The larger ones among them had had about 50 to 65 starts on PET-MAD, where later ones have 112."], "first_starts_that_became_something_else_on_PET-MAD": {"AlClI* + 2 I*": 47, "AlClI2* + I*": 13, "AlI3* + Cl*": 7, "AlCl* + 3 I*": 6, "others": 7}, "formation_energy_eV": {"reaction": "Al(solid) + HCl(g) + 3 HI(g) → AlClI3* + 2 H2(g)", "rev-vdW-DF2": -6.29, "r²SCAN+rVV10": -6.84, "optB88-vdW": -6.47, "RPBE": -4.41, "range": "2.43 eV, 40% of their mean size (0.55 eV without RPBE)", "signs": "agree"}, "in_rev-vdW-DF2": {"bonded": "Al to 2 Al and 2 Ni; I to 2 Al and 2 Ni (×2); I to 1 Al", "bonds_to_the_slab_Å": {"Al1–Ni(s)": [2.47, 2.47], "Al1–Al(s)": [2.91, 2.95], "I3–Ni(s)": [2.62, 2.83], "I3–Al(s)": [2.94, 3.18], "I4–Ni(s)": [2.62, 2.85], "I4–Al(s)": [2.92, 3.24], "I5–Al(s)": [3.17]}, "own_bonds_Å": {"Al1–Cl2": 2.15, "Al1–I3": 3.14, "Al1–I4": 3.13, "Al1–I5": 2.6}, "bader_charge_e": -0.45, "bader_charges_e": {"Al1": 1.8, "Cl2": -0.81, "I3": -0.39, "I4": -0.39, "I5": -0.66}, "work_function_eV": {"clean": 4.89, "with_it": 4.94}, "d_band_centre_of_the_bonded_atoms_when_clean_eV": -1.53, "largest_move_of_a_slab_atom_Å": 0.17, "wavenumbers_cm-1": "22 23 31 43 53 63 64 79 80 101 107 149 162 300 476", "structure_Å": "Al1 0.00 0.00 2.02; Cl2 -1.28 1.01 3.41; I3 1.95 2.46 2.15; I4 -2.00 -2.40 2.17; I5 1.83 -1.41 3.21; Al(s) 1.75 -1.23 0.05; Al(s) -1.73 1.26 -0.01; Ni(s) -0.78 -1.09 -0.05; Ni(s) 0.78 1.12 -0.04; Al(s) -0.05 3.57 -0.05; Al(s) 3.40 1.14 -0.05; Ni(s) 2.50 3.56 -0.16; Al(s) -3.39 -1.11 -0.04; Al(s) 0.06 -3.55 -0.06; Ni(s) -2.47 -3.53 -0.15"}, "run_times": ["a search for a fragment's poses with the learned potential PET-MAD (69 atoms): 654 s on 16 vCPUs (AMD EPYC).", "relaxations with a learned potential, and not DFT (69 atoms): 17 s on one shared H100.", "rev-vdW-DF2 relaxation of a slab, 3 runs (64 to 69 atoms): 23 to 132 s each on 16 vCPUs (AMD EPYC).", "rev-vdW-DF2 single point on a slab, with a search for lower electronic states, 3 runs (64 to 69 atoms): 11 to 240 s each on 16 vCPUs (AMD EPYC).", "r²SCAN+rVV10 single point on a slab, with a search for lower electronic states, 2 runs (64 to 69 atoms): 71 to 121 s each on 16 vCPUs (AMD EPYC).", "optB88-vdW single point on a slab, with a search for lower electronic states, 2 runs (64 to 69 atoms): 18 to 46 s each on 16 vCPUs (AMD EPYC).", "RPBE single point on a slab, with a search for lower electronic states, 2 runs (64 to 69 atoms): 17 to 36 s each on 16 vCPUs (AMD EPYC).", "rev-vdW-DF2 force constants of an adsorbate by finite differences in the DFT code (69 atoms): 402 s on 16 vCPUs (AMD EPYC)."]}